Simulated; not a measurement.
{"formula": "Tl3MoF7", "space_group": "Cm", "property": "magnetic ground state among collinear orders", "method": {"name": "r²SCAN+U (U = 2.7 eV on Mo)", "program": "dft", "known_error": "On oxides and halides with a U in our tests, it told rightly whether a magnet has a net moment or is an antiferromagnet in 158 of 184, missed measured ordered moments by 0.3 μB on average, and gave an order to 10 of 11 that really have none. Its competing phases and elements may have used any of our builds. Put on one zero, their energies agreed within 0.13 meV per atom in nine of ten, but about one magnetic run in fifty ended in another state."}, "notes": ["The moments are spins alone, and a site's is that within a sphere whose radius is about 0.4 of its atom's shortest bond. That holds only a third to three quarters of a 4d or 5d ion's spin.", "A label such as F1 counts that element's sites, in the structure's order.", "The values with spin–orbit coupling rest on a further run, with no atom moved and the spins started along c. All the others leave it out.", "The gap in r²SCAN+U may be too narrow, but a U on Mo or W can also open a gap in a crystal that is really a metal."], "caution": "Some of these results are doubtful; see the notes after them.", "values": {"magnetic_order": "ferromagnetic", "kind_of_order_is_decided_in_this_method": false, "net_moment_μB_per_formula_unit": 2.0, "magnetisation_T": 0.11, "site_moments_μB": {"Mo": 1.17, "F1": 0.04, "F2": 0.04}, "with_spin_orbit": {"sizes_of_spin_moments_μB": {"Mo": 1.17}, "net_spin_moment_μB_per_formula_unit": 2.0}, "without_it_on_the_same_k_points": {"sizes_of_spin_moments_μB": {"Mo": 1.17}, "net_spin_moment_μB_per_formula_unit": 2.0}}, "structure": {"cell": {"a": 8.943, "b": 8.338, "c": 6.918, "beta": 127.79}, "sites": [["Tl", "2a", 0, 0, 0], ["Tl", "4b", 0.0115, 0.2661, 0.5783], ["Mo", "2a", 0.5547, 0, 0.1303], ["F", "2a", 0.3827, 0, 0.2315], ["F", "2a", 0.7245, 0, 1.0301], ["F", "2a", 0.8006, 0, 0.4823], ["F", "4b", 0.1171, 0.2706, 0.2609], ["F", "4b", 0.3815, 0.1448, 0.8443]], "relaxed_in": "r²SCAN+U (U = 2.7 eV on Mo)", "starting_structure": "a calculated one from the Alexandria database"}, "ground_state": {"method": "r²SCAN+U", "program": "dft", "energy_above_hull_meV_per_atom": 13}, "notes_on_the_results": {"notes": ["The lowest orders that were compared lie within 1 meV per magnetic atom of each other, so in this method the crystal would order only below about 10 K, if at all, unless other pairs of spins couple more strongly.", "The magnetic order is undecided, since the lowest states are too close to rank with confidence. One of them has opposed spins and no net moment, and the values are for another.", "This is the lowest state found from seven collinear starts. With the full k-points, and relaxed only where that promised a gain, the best other state, in which the share of Mo–Mo pairs that are opposed is all at 6.11 Å, all at 6.88 Å and none at 6.92 Å, lies within 0.1 meV per Mo of it. The gap depends on the order: in r²SCAN+U and on the same k-points, another state, with opposed spins and no net moment, has a gap that is 0.22 eV wider.", "The electrons with a U may settle in several states, and this is the lowest that a search found in this cell."]}}